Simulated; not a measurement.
{"formula": "ScHf2Ni9", "space_group": "P4/mmm", "property": "magnetic moments under pressure", "method": {"name": "r²SCAN, from cells of slightly less and more volume with the shape and atoms relaxed, at 0 K", "program": "dft", "known_error": "In our tests of r²SCAN on three strongly magnetic metals, the net moment's fall with pressure was within 12% of the measured one in two of them, but three times too small in YFe₂, and in 29 crystals whose d ln m/d ln V was 1 or more, another meta-GGA found no magnetic order in half, and typically differed by a factor of two in the rest."}, "notes": ["The values leave out spin–orbit coupling."], "caution": "The crystal's structure or ground state is in some doubt; see the notes after the results.", "structure": {"cell": {"a": 3.683, "c": 11.056}, "sites": [["Sc", "1a", 0, 0, 0], ["Hf", "2g", 0, 0, 0.3314], ["Ni", "1c", 0.5, 0.5, 0], ["Ni", "2e", 0, 0.5, 0.5], ["Ni", "2h", 0.5, 0.5, 0.3343], ["Ni", "4i", 0, 0.5, 0.1668]], "relaxed_in": "r²SCAN", "starting_structure": "a calculated one from the Alexandria database"}, "values": {"log_moment_slope_with_log_volume": null, "hydrostatic_bulk_modulus_GPa": 185}, "ground_state": {"method": "r²SCAN", "program": "dft", "energy_above_hull_meV_per_atom": 16, "magnetic_order": "ferromagnetic", "kind_of_order_is_decided_in_this_method": false}, "notes_on_the_results": {"notes": ["With 2% less and more volume (steps of 0.02 in ln V), and the shape and atoms relaxed, in the same magnetic order, the pressure changes by +3.87 and −3.54 GPa, which is a bulk modulus of 185 GPa. Each 1% of volume changes a by 0.33% and c by 0.33%.", "The moments are too weak for a slope, at 0.033 μB per atom. From the squeezed cell to the stretched one, the integral of the spin density's size is 0.029, 0.033 and 0.036 μB per atom.", "The remaining notes are on the crystal's structure and ground state.", "Another structure of this formula, one built by analogy in space group R-3m, lies 6 meV per atom below the crystal.", "The magnetic order is undecided, since no order with opposed spins was tried. DFT often gives a metal weak moments that the real one lacks, so this one's may not be real."]}, "run_times": {"this_property": ["r²SCAN relaxation in a fixed cell, 5 runs (12 atoms, 588 k-points, spin-polarised): from 31 s (1 step) to 91 s (3 steps) on 16 vCPUs, summing to 5.5 min."]}}